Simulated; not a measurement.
{"formula": "BaAu2In2", "space_group": "C2/m", "property": "electric field gradients and quadrupole couplings", "method": {"name": "r²SCAN", "program": "dft", "known_error": "These runs use's own PAW data, which differ from the ground state's."}, "notes": ["The gradients are for atoms at rest. Vzz is the tensor's principal value of largest size. A coupling is the size of eQVzz/h, for the isotope's tabulated quadrupole moment Q (Stone, IAEA, INDC(NDS)-0833, 2021).", "Spin–orbit coupling is left out, which can move the gradients at and beside Au and In. In our tests it moved some heavy elements' by next to nothing, and Bi's in Bi₂Se₃ by over half."], "caution": "Some of these results are doubtful; see the notes after them.", "structure": {"cell": {"a": 7.283, "b": 7.088, "c": 6.217, "beta": 122.77}, "sites": [["Ba", "2a", 0, 0, 0], ["Au", "4h", 0, 0.2067, 0.5], ["In", "4i", 0.3924, 0, 0.7155]], "relaxed_in": "r²SCAN", "starting_structure": "a calculated one from the Alexandria database"}, "values": {"sites": {"Ba": {"Vzz_1e21_V_per_m2": -6.84, "asymmetry": 0.24, "isotope": "137Ba", "quadrupole_coupling_size_MHz": 39.0, "highest_NQR_line_MHz": 19.7}, "Au": {"Vzz_1e21_V_per_m2": 20.7, "asymmetry": 0.74, "Vzz_axis": "at 60° to its shortest bond (to In)", "isotope": "197Au", "quadrupole_coupling_size_MHz": 273, "highest_NQR_line_MHz": 149}, "In": {"Vzz_1e21_V_per_m2": 3.26, "asymmetry": 0.35, "isotope": "115In", "quadrupole_coupling_size_MHz": 60.9, "highest_NQR_line_MHz": 10.1}}}, "ground_state": {"method": "r²SCAN", "program": "dft", "energy_above_hull_meV_per_atom": 39, "magnetic_order": "none"}, "notes_on_the_results": {"notes": ["By Löwdin's projections in the DFT code, Au's d orbitals hold 9.67 electrons, and dxy + dx²−y² − (dxz + dyz)/2 − dz² is −0.03, with z along the axis of Vzz. These counts move charge from anions to cations, so they compare only between sites with like neighbours, and to about 0.03 electron. A positive imbalance makes Vzz more positive, but uneven p orbitals, which aren't counted, often outweigh it.", "The gradient at Au is less sure than the known error says. Those of linear gold(I) were 11 to 38% too small, and those of square-planar gold(III) up to 1.9 mm/s off, most of all where the measured one is near zero.", "At Ba and In, a coarser mesh of k-points may change the gradient by up to a quarter, or by 0.04 × 10²¹ V/m² where it is small.", "The remaining notes are on the crystal's structure and ground state.", "The crystal lies 39 meV per atom above another structure of this formula, a measured one (COD 4308151) in space group Pnma."]}, "run_times": {"this_property": ["r²SCAN single point with electric field gradients (5 atoms, 3,120 k-points): 62 s on 4 vCPUs (Intel Xeon).", "r²SCAN single point with electric field gradients on a coarser k-mesh as a check (5 atoms, 1,350 k-points): 49 s on 4 vCPUs (Intel Xeon).", "r²SCAN single point (5 atoms, 704 k-points): 51 s on 4 vCPUs (Intel Xeon).", "Together these used 11 vCPU-minutes."]}}